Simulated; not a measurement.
{"formula": "C9H15NO2", "space_group": "P1", "property": "Bader charges", "method": {"name": "r²SCAN+rVV10, with Bader's analysis of the density", "program": "our DFT code", "known_error": "In our tests on over 100 crystals, our DFT code's and VASP's mean charges of an element differed by 0.01 e in the median, and by about 0.3 e at most, in perchlorates, where our DFT code's match a calculation with all the electrons."}, "notes": ["Sites are numbered by element in the order of the structure's list, and are given only where an element's atoms differ by 0.05 e or more.", "A Bader charge is not an oxidation state: in a salt it's usually smaller, and in an alloy it also counts how the atoms share the space.", "Our own script averages the atoms' charges, and gives any maximum of the density on a bond between two like atoms of a non-metal or metalloid to those atoms.", "The remaining notes are on the crystal's structure and ground state.", "In a crystal of molecules, the gap in r²SCAN+rVV10 was typically 35 to 45% narrower than by G₀W₀ in our tests."], "structure": {"cell": {"a": 4.875, "b": 9.853, "c": 9.69, "alpha": 97.79, "beta": 99.53, "gamma": 102.51}, "sites": [["C", "1a", 0, 0, 0], ["C", "1a", 0.0272, 0.1412, 0.4028], ["C", "1a", 0.2092, 0.2349, 0.5405], ["C", "1a", 0.2427, 0.0121, 0.6296], ["C", "1a", 0.2356, 0.2931, 0.0193], ["C", "1a", 0.2933, 0.5722, 0.6017], ["C", "1a", 0.3234, 0.4783, 0.4688], ["C", "1a", 0.3247, 0.0497, 0.0456], ["C", "1a", 0.4384, 0.3528, 0.5092], ["C", "1a", 0.4354, 0.2076, 0.0759], ["C", "1a", 0.5219, 0.5636, 0.3884], ["C", "1a", 0.8223, 0.0174, 0.4331], ["C", "1a", 0.9196, 0.7673, 0.1775], ["C", "1a", 0.8553, 0.5905, 0.9556], ["C", "1a", 0.8992, 0.8429, 0.9365], ["C", "1a", 0.9536, 0.9377, 0.5375], ["C", "1a", 0.9928, 0.7421, 0.0308], ["C", "1a", 0.9961, 0.2159, 0.8963], ["H", "1a", 0.0703, 0.282, 0.6002], ["H", "1a", 0.1111, 0.4378, 0.3984], ["H", "1a", 0.1761, 0.0991, 0.3454], ["H", "1a", 0.1568, 0.5133, 0.6634], ["H", "1a", 0.1301, 0.3232, 0.1066], ["H", "1a", 0.2054, 0.6606, 0.5757], ["H", "1a", 0.2266, 0.7584, 0.045], ["H", "1a", 0.3554, 0.3902, 0.994], ["H", "1a", 0.4078, 0.0077, 0.1382], ["H", "1a", 0.4505, 0.657, 0.3638], ["H", "1a", 0.4174, 0.0113, 0.9567], ["H", "1a", 0.5045, 0.6176, 0.6706], ["H", "1a", 0.5338, 0.3082, 0.4243], ["H", "1a", 0.5368, 0.5005, 0.2893], ["H", "1a", 0.5432, 0.1964, 0.6925], ["H", "1a", 0.611, 0.3919, 0.6037], ["H", "1a", 0.7387, 0.5999, 0.4536], ["H", "1a", 0.691, 0.7628, 0.1695], ["H", "1a", 0.6213, 0.5728, 0.932], ["H", "1a", 0.6638, 0.8154, 0.9077], ["H", "1a", 0.719, 0.0266, 0.8155], ["H", "1a", 0.8013, 0.9024, 0.6043], ["H", "1a", 0.9119, 0.1996, 0.336], ["H", "1a", 0.9692, 0.6865, 0.2377], ["H", "1a", 0.9024, 0.0223, 0.0923], ["H", "1a", 1.0427, 0.8696, 0.2392], ["H", "1a", 0.9807, 0.8411, 0.4764], ["H", "1a", 0.9086, 0.5145, 0.0213], ["H", "1a", 0.9773, 0.8268, 0.8371], ["H", "1a", 0.9229, 0.5665, 0.8551], ["O", "1a", 0.3743, 0.9447, 0.7049], ["O", "1a", 0.569, 0.98, 0.3771], ["O", "1a", 0.6765, 0.2655, 0.1426], ["O", "1a", 0.8932, 0.2798, 0.807], ["N", "1a", 0.3463, 0.1487, 0.6279], ["N", "1a", 0.9005, 0.0772, 0.891]], "relaxed_in": "r²SCAN+rVV10", "starting_structure": "a measured one from the Crystallography Open Database"}, "values": {"mean_charges_e": {"C": 0.32, "H": 0.06, "O": -1.24, "N": -1.33}, "charges_of_unlike_sites_e": {"C1": 0.38, "C2": -0.05, "C3": 0.38, "C4": 1.54, "C5": -0.08, "C6": -0.02, "C7": 0.07, "C8": -0.06, "C9": 0.01, "C10": 1.03, "C11": -0.02, "C12": 1.03, "C13": -0.02, "C14": -0.01, "C15": 0.01, "C16": -0.07, "C17": 0.08, "C18": 1.54, "H1": 0.06, "H2": -0.01, "H3": 0.06, "H4": 0.0, "H5": 0.12, "H6": 0.01, "H7": -0.02, "H8": 0.09, "H9": 0.09, "H10": 0.01, "H11": 0.08, "H12": 0.0, "H13": 0.0, "H14": 0.01, "H15": 0.5, "H16": 0.02, "H17": -0.01, "H18": 0.0, "H19": -0.01, "H20": 0.01, "H21": 0.5, "H22": 0.1, "H23": 0.08, "H24": 0.01, "H25": 0.02, "H26": 0.0, "H27": 0.09, "H28": 0.01, "H29": 0.03, "H30": 0.02, "O1": -1.26, "O2": -1.21, "O3": -1.22, "O4": -1.26}, "mean_basin_volumes_Å3": {"C": 7.9, "H": 6.5, "O": 18.0, "N": 12.9}}, "ground_state": {"method": "r²SCAN+rVV10", "program": "our DFT code", "energy_above_hull_meV_per_atom": 107, "magnetic_order": "none"}, "notes_on_the_results": {"notes": ["The remaining notes are on the crystal's structure and ground state.", "Its volume ends 9% smaller than in the measured structure from which it began. The calculation leaves out thermal and zero-point expansion."]}, "run_times": {"this_property": ["Our DFT code, r²SCAN+rVV10 single point with Bader charges (54 atoms, 96 k-points): 44 s on 16 vCPUs (Intel Xeon)."]}}